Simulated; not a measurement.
{"formula": "Pd2Pt7", "space_group": "P-31m", "property": "relaxed structure and formation energy", "method": {"name": "r²SCAN", "program": "dft", "known_error": "On alloys and other crystals with few anions or none in our tests, it missed measured formation enthalpies by 0.05 eV per atom and volumes by 1.5% on average. Its competing phases and elements may have used any of our builds. Put on one zero, their energies agreed within 0.13 meV per atom in nine of ten, but about one magnetic run in fifty ended in another state."}, "notes": ["A learned potential took the relaxation's first steps, and DFT finished it. No distortion of lower symmetry was looked for, except any that an order of spins or orbitals brings, so the crystal may be unstable against one.", "The values with spin–orbit coupling rest on a further run, with no atom moved and the spins started along c. All the others leave it out.", "The hull is built from a list of measured and predicted phases of these elements, in the same method. Most of those were relaxed by a learned potential and then loosely by DFT, which in a few left the potential's cell as it was.", "In our tests the cohesive energies of 22 transition metals missed by 0.4 eV per atom on average, and a compound carries its elements' errors in proportion.", "The states at the Fermi level are averaged over about 0.1 eV.", "A label such as Pt1 counts that element's sites, in the structure's order.", "The formation energy is relative to fcc Pd (ferromagnetic in r²SCAN, unlike the real metal; the moments lower that metal by about 10 meV per Pd atom) and fcc Pt.", "Our list of phases has no other structure of this formula, so none was compared."], "caution": "Some of these results are doubtful; see the notes after them.", "values": {"formation_energy_eV_per_atom": -0.018, "energy_above_hull_meV_per_atom": 9, "cohesive_energy_eV_per_atom": 5.35, "band_gap_eV": 0.0, "states_at_fermi_level_per_eV_per_atom": 1.84, "unenhanced_sommerfeld_coefficient_mJ_per_K2_per_mol_of_atoms": 4.33, "density_g_per_cm3": 19.17, "volume_Å3_per_atom": 15.19, "magnetic_order": "ferromagnetic", "kind_of_order_is_decided_in_this_method": false, "net_moment_μB_per_formula_unit": 1.31, "formation_energy_with_spin_orbit_eV_per_atom": -0.025, "band_gap_with_spin_orbit_eV": 0.0, "dimensions_of_bonding": 3, "is_polar": false, "nearest_neighbours_Å": {"Pd–Pd": 2.77, "Pt–Pt": 2.77}, "neighbours": {"Pd": "3 Pd at 2.77 Å and 9 Pt (3 at 2.77 and 6 at 2.78 Å) [cuboctahedron]", "Pt1": "6 Pt at 2.77 Å and 6 Pd at 2.77 Å [cuboctahedron]", "Pt2": "10 Pt (3 at 2.77, 4 at 2.78 and 3 at 2.81 Å) and 2 Pd at 2.78 Å [cuboctahedron]"}, "lowest_mixture_of_other_formulas": [{"formula": "PdPt3", "space_group": "Cmmm", "share_of_atoms": 0.889, "formation_energy_eV_per_atom": -0.03, "structure_is_from": "Alexandria"}, {"formula": "Pt", "share_of_atoms": 0.111}], "energy_above_that_mixture_meV_per_atom": 9}, "structure": {"cell": {"a": 4.805, "c": 6.836}, "sites": [["Pd", "2c", "1/3", "2/3", 0], ["Pt", "1a", 0, 0, 0], ["Pt", "6k", 0.333, 0, 0.3315]], "relaxed_in": "r²SCAN", "before_relaxation": {"source": "a calculated one from the Alexandria database", "space_group": "P-31m", "cell": {"a": 4.851, "c": 6.87}, "sites": [["Pd", "2c", "1/3", "2/3", 0], ["Pt", "1a", 0, 0, 0], ["Pt", "6k", 0.3329, 0, 0.3319]]}}, "notes_on_the_results": {"notes": ["The relaxed crystal is itself among the listed phases, one from Alexandria.", "The magnetic order is undecided, since the lowest states are too close to rank with confidence. DFT often gives a metal weak moments that the real one lacks, so this one's may not be real.", "Its states at the Fermi level have no value with spin–orbit coupling, since the ground state and the further runs with it and without it don't all have the same net moment, which may or may not be the coupling's doing.", "The moments vanish in a run with spin–orbit coupling, so the magnetic order that is given may exist only without it."]}, "run_times": {"relaxation_and_ground_state": ["The learned potential PET-MAD, first guess at the structure, which DFT may not use (9 atoms): 10 s on 4 vCPUs (Intel Xeon).", "r²SCAN single point, 21 runs (9 atoms): from 14 s (294 k-points, light settings) to 97 s (320 k-points, spin-polarised, light settings) on 4 vCPUs (Intel Xeon), summing to 14 min.", "r²SCAN single point, 44 runs (spin-polarised): from 6 s (18 atoms, 147 k-points, light settings) to 1.7 min (9 atoms, 320 k-points, light settings) on 16 vCPUs, summing to 20 min.", "r²SCAN relaxation, 3 runs (9 atoms, 5 steps): from 11 s (294 k-points) to 28 s (648 k-points) on 16 vCPUs, summing to 57 s.", "r²SCAN single point (18 atoms, 147 k-points, spin-polarised, light settings): 45 s on 16 vCPUs (Intel Xeon).", "r²SCAN single point with band energies (9 atoms, 648 k-points, bands at 185 k-points, spin-polarised): 33 s on 16 vCPUs (Intel Xeon).", "r²SCAN single point with density of states (9 atoms, 180 k-points, 1,440-point k-mesh for the density of states, spin-polarised): 8 s on 16 vCPUs (AMD EPYC).", "r²SCAN+SOC single point with density of states, 2 runs (9 atoms, 180 k-points, 1,440-point k-mesh for the density of states): 75 to 78 s each on 16 vCPUs (Intel Xeon).", "r²SCAN+SOC single point with density of states (9 atoms, 180 k-points, 1,440-point k-mesh for the density of states): 3.1 min on 16 vCPUs (AMD EPYC).", "Together these used 8.5 vCPU-hours."]}}